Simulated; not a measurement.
{"formula": "Y2Fe14B", "space_group": "P4_2/mnm", "property": "relaxed structure and ground state", "method": {"name": "r²SCAN+D3", "program": "dft", "in_general": "The crystal is relaxed with density functional theory in a plane-wave PAW code, using r²SCAN+D3, with spin. That is r²SCAN, a meta-GGA functional, with the D3(BJ) correction for dispersion forces. DFT starts from a learned potential's guess (PET-MAD or PET-OMat) where that lies near the starting structure, and from the starting structure too where the guess goes far. A few collinear magnetic orders are tried wherever a moment survives, and the relaxation keeps the starting symmetry unless such an order lowers it. All this is at 0 K, for perfectly ordered crystals, without zero-point energy, spin–orbit coupling or a Hubbard U. D3 adds an attraction between pairs of atoms, whose strength goes by their elements and their numbers of neighbours. It is used with Becke–Johnson damping and without its three-body term. D4 has one, but its pair terms differ too, since they depend on charges and have other fitted numbers. In the binding between layers, chains or molecules, that difference outweighed the triples in about half of 38 crystals that we compared. For some elements the pairs' strength can change abruptly with the number of neighbours, which put steps of up to 75 meV per atom in the energies of their measured crystals as we scaled the cells. Such steps turned up with Cr, Mn, Fe, Co, Ni, Ge, Mo, Tc, Ru, Pd, In, Sn, W, Re, Tl and Pb, though seldom with some of them.", "caveats": ["In our tests, without D3, r²SCAN made most magnetic metals' net moments too large, a few by over half. A weak moment can be several times too large, and even a large one may not be real.", "r²SCAN puts the magnetic metals Cr, Fe and Co too low in energy beside many of their compounds, so one that has been made can seem unstable, most of all where that element is among its competing phases. In our tests, the formation energies of CoSb, Co₂P, Zr₂Co, HfCo₂, FeGe, FeSi and Cr₃Si lay about 0.1 to 0.2 eV per atom above measured ones, but those of Pt's alloys with Cr or Fe (CrPt₃, FePt, FePt₃ and Fe₃Pt) lay about as far below."]}, "notes": ["r²SCAN puts the magnetic metals Cr, Fe and Co too low in energy beside many of their compounds, so one that has been made can seem unstable, most of all where that element is among its competing phases. In our tests, the formation energies of CoSb, Co₂P, Zr₂Co, HfCo₂, FeGe, FeSi and Cr₃Si lay about 0.1 to 0.2 eV per atom above measured ones, but those of Pt's alloys with Cr or Fe (CrPt₃, FePt, FePt₃ and Fe₃Pt) lay about as far below.", "In our tests, without D3, r²SCAN made most magnetic metals' net moments too large, a few by over half. A weak moment can be several times too large, and even a large one may not be real.", "The dispersion term of r²SCAN+D3 can change abruptly with an atom's number of neighbours. As we scaled measured crystals' cells, this put steps of up to 43 meV per atom in the energies of some with Fe. We didn't check this crystal or its elements' references for such a step. One could make its cell and energy wrong."], "structure": {"cell": {"a": 8.696, "c": 11.93}, "sites": [["Y", "4f", 0.1431, 0.1431, 0], ["Y", "4g", 0.2664, 0.7336, 0], ["Fe", "4c", 0, 0.5, 0], ["Fe", "4e", 0, 0, 0.3829], ["Fe", "8j", 0.1835, 0.1835, 0.2539], ["Fe", "8j", 0.4023, 0.4023, 0.2996], ["Fe", "16k", 0.0358, 0.6399, 0.175], ["Fe", "16k", 0.0656, 0.7262, 0.372], ["B", "4f", 0.3764, 0.3764, 0]], "relaxed_in": "r²SCAN+D3", "starting_structure": "a measured one from the Crystallography Open Database", "before_relaxation": {"space_group": "P4_2/mnm", "cell": {"a": 8.758, "c": 12.005}, "sites": [["Y", "4f", 0.143, 0.143, 0], ["Y", "4g", 0.27, 0.73, 0], ["Fe", "4c", 0, 0.5, 0], ["Fe", "4e", 0, 0, 0.385], ["Fe", "8j", 0.182, 0.182, 0.254], ["Fe", "8j", 0.402, 0.402, 0.295], ["Fe", "16k", 0.037, 0.64, 0.176], ["Fe", "16k", 0.067, 0.724, 0.372], ["B", "4f", 0.377, 0.377, 0]]}}, "values": {"volume_Å3_per_atom": 13.27, "density_g_per_cm3": 7.15, "formation_energy_eV_per_atom": -0.09, "band_gap_eV": 0.0, "magnetic_order": "ferromagnetic", "net_spin_moment_μB_per_formula_unit": 32.91, "largest_atomic_spin_moment_μB": 2.95}, "measured": ["Measured at an unlisted temperature: a = 8.758 Å and c = 12.005 Å (Journal of the Less Common Metals, 1987; COD 1008997). The relaxed volume is 2.0% smaller. In the measured cell, the relaxed fractional coordinates put every atom within 0.06 Å of its measured place."], "notes_on_the_results": {"notes": ["Relaxed Y₂Fe₁₄B: space group P4_2/mnm, 68 atoms in the primitive cell, 13.27 Å³ per atom, 7.15 g/cm³", "Neighbours: Y1 has 1 B at 2.87 Å, 16 Fe at 3.05 to 3.34 Å and 3 Y (1 at 3.52 and 2 at 3.72 Å). Y2 has 16 Fe at 3.00 to 3.19 Å, 2 B at 3.25 Å and 2 Y at 3.72 Å. Fe1 has 8 Fe (4 at 2.44 and 4 at 2.55 Å) and 4 Y (2 at 3.08 and 2 at 3.34 Å). Fe2 has 2 B at 2.06 Å (95° apart), 9 Fe at 2.45 to 2.79 Å and 2 Y at 3.19 Å. Fe3 has 12 Fe at 2.61 to 2.75 Å and 2 Y at 3.00 and 3.07 Å. Fe4 has 9 Fe at 2.36 to 2.75 Å and 3 Y (1 at 3.17 and 2 at 3.20 Å). Fe5 has 10 Fe at 2.36 to 2.62 Å and 2 Y at 3.01 and 3.22 Å [icosahedron]. Fe6 has 1 B at 2.07 Å, 9 Fe at 2.43 to 2.70 Å and 2 Y at 3.04 and 3.05 Å. B has 6 Fe (2 at 2.06 and 4 at 2.07 Å) and 3 Y (1 at 2.87 and 2 at 3.25 Å).", "Formation energy: −0.090 eV per atom, from hcp Y (space group P6_3/mmc, ferromagnetic in r²SCAN+D3, unlike the real metal; the moments lower it by about 40 meV per atom), ferromagnetic bcc Fe (space group Im-3m) and α-rhombohedral B (space group R-3m).", "Magnetism: ferromagnetic, with a net moment of 32.91 μB per formula unit (μ₀M = 1.701 T). The moments within atomic spheres, whose radii are about 0.4 of each atom's shortest bond and so grow with it, are Y1 −0.35, Y2 −0.38, Fe1 2.73, Fe2 2.28, Fe3 2.95, Fe4 2.60, Fe5 2.64, Fe6 2.49, B −0.24 μB. The opposed moments on Y are too small to count in the order's name, and over 0.5 μB they would make it ferrimagnetic.", "This is the lowest state found from 24 collinear starts. On the structure relaxed from parallel spins, rougher runs with fewer k-points give the states these energies in meV per Fe, by the share of pairs that are opposed: parallel, 0; none of Fe4–Fe5 at 2.36 Å, 1/4 of Fe1–Fe5 at 2.44 Å, none of Fe2–Fe6 at 2.45 Å and none of Fe3–Fe5 at 2.62 Å, +35; half of Fe4–Fe5 at 2.36 Å, none of Fe1–Fe5 at 2.44 Å, none of Fe2–Fe6 at 2.45 Å and none of Fe3–Fe5 at 2.62 Å, +67; all of Fe4–Fe5 at 2.36 Å, none of Fe1–Fe5 at 2.44 Å, none of Fe2–Fe6 at 2.45 Å and half of Fe3–Fe5 at 2.62 Å, +194. With each relaxed and with the full k-points, the best other state lies 32 meV per Fe higher. The list leaves out further states, from +76 up.", "Band gap (r²SCAN+D3): none, so it is a metal. The density of states at the Fermi level, averaged over about 0.1 eV, is 0.32 per eV per atom. Its spin polarisation is 2%, in favour of the minority spin."]}, "run_times": {"this_calculation": ["The learned potential PET-OMat, first guess at the structure, which DFT may not use (68 atoms): 11 s on 4 vCPUs (AMD EPYC).", "r²SCAN+D3 single point, 3 runs (68 atoms, spin-polarised): from 1.9 min (18 k-points) to 4.5 min (36 k-points, light settings) on 16 vCPUs, summing to 8.8 min.", "r²SCAN+D3 single point (68 atoms, 36 k-points, spin-polarised, light settings): 20 min on 32 vCPUs (AMD EPYC).", "r²SCAN+D3 relaxation, 2 runs (68 atoms, 54 k-points, spin-polarised): 2.2 min (5 steps) and 4.5 min (7 steps) on 16 vCPUs (AMD EPYC).", "r²SCAN+D3 relaxation (136 atoms, 32 k-points, spin-polarised, 5 steps): 13 min on 32 vCPUs (AMD EPYC).", "r²SCAN+D3 single point, 22 runs: from 18 s (68 atoms, 36 k-points, light settings) to 5.5 min (136 atoms, 18 k-points, spin-polarised, light settings) on 16 vCPUs, summing to 34 min.", "r²SCAN+D3 single point (136 atoms, 64 k-points, spin-polarised): 6.1 min on 32 vCPUs (AMD EPYC).", "r²SCAN+D3 single point, with its SCF unconverged (68 atoms, 36 k-points, spin-polarised, light settings): 8.7 min on 16 vCPUs (AMD EPYC).", "r²SCAN+D3 single point with band energies (68 atoms, 96 k-points, bands at 39 k-points, spin-polarised): 2.7 min on 16 vCPUs (AMD EPYC).", "s-dftd3, D3 dispersion energies at several volumes (68 atoms): 1 s on 4 vCPUs (Intel Xeon).", "Together these used 37 vCPU-hours."]}}